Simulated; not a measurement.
{"formula": "CuGaSe2", "space_group": "I-42d", "property": "the band gap in LAK, TASK, mTASK or HLE17, semilocal stand-ins for a hybrid", "method": {"name": "a meta-GGA made for gaps, starting from the crystal as relaxed in r²SCAN", "program": "VASP 6.6.1", "settings": {"functional": "HLE17"}, "run_in": "HLE17", "in_general": "Each meta-GGA is self-consistent on the ground state's structure and magnetic order, without spin–orbit coupling. In our tests against measured gaps, mean errors for s–p semiconductors and wide-gap insulators were: TASK +0.1 and −0.5 eV, mTASK +0.4 and +0.5, LAK −0.2 and −2.4, HLE17 −0.3 and −1.7, and r²SCAN −0.6 and −2.5. All were low for oxides with empty d shells, and TASK averaged −0.7 in oxides and fluorides. VASP gives the levels, and our own scripts find the band edges. Any check in GPAW calls Libxc through a wrapper of our own for LAK and HLE17, and makes some of its PAW files afresh.", "caveats": ["HLE17's authors scaled its exchange and correlation empirically, partly to match semiconductors' measured band gaps, and this crystal may have been among those used."]}, "structure": {"cell": {"a": 5.608, "c": 11.097}, "sites": [["Cu", "4a", 0, 0, 0], ["Ga", "4b", 0, 0, 0.5], ["Se", "8d", 0.2464, 0.25, 0.125]], "relaxed_in": "r²SCAN", "starting_structure": "a measured one from the Crystallography Open Database"}, "values": {"band_gap_in_HLE17_in_eV": 0.74, "excess_of_the_least_direct_gap_over_the_band_gap_in_HLE17_in_eV": 0}, "notes_on_the_results": {"notes": ["Band gap in HLE17, by VASP, on the structure that r²SCAN gave: 0.74 eV, direct, at Γ.", "Band gap in r²SCAN itself, by our DFT code in the ground state: 0.57 eV, direct, at Γ."]}, "run_times": {"this_calculation": ["VASP, HLE17 ground state and band-edge search (8 atoms, 5×5×5 k-mesh): 4.0 min on 16 vCPUs (Intel Xeon)."]}}